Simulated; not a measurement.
{"formula": "ZnW2O6", "space_group": "Cc", "property": "a calculation that gave no result", "of": {"calculation": "the phonons' Boltzmann equation", "settings": {"functional": "r2SCAN+U", "temperature": 300, "grain": 100}}, "method": {"name": "the phonons' Boltzmann equation, for the crystal as relaxed in r²SCAN+U (U = 3 eV on W)", "program": "dft"}, "notes": ["The remaining notes are on the crystal's structure and ground state.", "The gap in r²SCAN+U may be too narrow, but a U on Mo or W can also open a gap in a crystal that is really a metal.", "The magnetic orders were compared without spin–orbit coupling, which is strong on W, and can change which is lowest.", "r²SCAN+U can choose the wrong magnetic order, or give one to a crystal that really has none.", "A U can give moments to a compound with one d electron that really has none, as it does the metal SrVO₃, and VO₂, whose ions really pair.", "With a U, an order of the d orbitals can distort a crystal far more than it really does."], "structure": {"cell": {"a": 10.15, "b": 11.252, "c": 8.978, "beta": 123.74}, "sites": [["Zn", "4a", 0, 0.1228, 0], ["Zn", "4a", 0.0006, 0.3758, 0.501], ["W", "4a", 0.1022, 0.1296, 0.7409], ["W", "4a", 0.11, 0.3798, 0.2476], ["W", "4a", 0.3559, 0.1254, 0.2555], ["W", "4a", 0.3664, 0.3739, 0.7591], ["O", "4a", 0.0054, 0.4878, 0.3122], ["O", "4a", 0.0061, 0.2376, 0.8207], ["O", "4a", 0.1792, 0.2632, 0.6792], ["O", "4a", 0.1815, 0.2425, 0.1854], ["O", "4a", 0.1845, 0.4886, 0.6801], ["O", "4a", 0.1858, 0.005, 0.1901], ["O", "4a", 0.3085, 0.3733, 0.4961], ["O", "4a", 0.3125, 0.124, 0.0122], ["O", "4a", 0.42, 0.3743, 0.0023], ["O", "4a", 0.4261, 0.1222, 0.4923], ["O", "4a", 0.4917, 0.2391, 0.8108], ["O", "4a", 0.4958, 0.491, 0.3177]], "relaxed_in": "r²SCAN+U (U = 3 eV on W)", "starting_structure": "a calculated one from the Alexandria database"}, "ground_state": {"method": "r²SCAN+U", "program": "dft", "energy_above_hull_meV_per_atom": 105, "magnetic_order": "ferrimagnetic"}, "notes_on_the_results": {"notes": ["The conductivity isn't settled, since in 1 of the first 2 pairs of displaced supercells the electrons settled with other magnetic moments than the crystal's at rest.", "The remaining notes are on the crystal's structure and ground state.", "The crystal's relaxation began in space group Pmn2_1 with 18 atoms in the primitive cell, and didn't keep that symmetry."]}, "run_times": {"this_calculation": ["Drawing of randomly displaced supercells: 9 s on 4 vCPUs (Intel Xeon).", "r²SCAN+U single point, 4 runs (4 k-points, spin-polarised): from 59 s (108 atoms) to 4.0 min (180 atoms) on 16 vCPUs (AMD EPYC), summing to 10 min.", "Together these used 2.7 vCPU-hours."]}}